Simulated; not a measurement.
{"material": "amorphous Ga₀.₆Al₀.₄O₁.₅ on monolayer MoTe₂", "family": "amorphous insulators on monolayer channels", "design": {"channel": "MoTe2", "host": "Ga", "guest": "Al", "share": 0.4, "nitrogen": 0}, "what": "one periodic stack of amorphous Ga₀.₆Al₀.₄O₁.₅ and monolayer MoTe₂, with two interfaces", "formula": "Al27Ga41Mo12H8O106Te24", "method": "A stack is periodic, with one perfect trigonal prismatic sheet of 12 formula units between the two faces of a film of the insulator. The film was melted and quenched alone by the learned potential PET-MAD, with every mass set to 25 u, and four hydrogens on each face, which extra anions balance (two H₂O in an oxide). Restraints kept it within 21 Å, the anions apart, and each hydrogen on an anion near its face. That potential, with D3's dispersion, laid the sheet on the film and set the stack's height. Then r²SCAN+rVV10 relaxed its atoms for up to about eight steps at Γ, and r²SCAN at one other k-point lined up the sheet and the film's middle by the potentials at their atoms. The insulator's edges are medians over 6 cells of the glass alone, which PET-MAD quenched and r²SCAN relaxed. They are from PBE0 with 1/ε∞ of exact exchange, in one snapshot of PET-MAD's zero-point and 300 K vibrations. The sheet is cut from the 2H crystal, as r²SCAN+rVV10 relaxes that. Its edges are the free sheet's in HSE06, each moved as spin–orbit coupling moves r²SCAN's. The code is our DFT code, but for the crystal, the spin–orbit shifts and the glass's ε∞, which are VASP's.", "check_against_measurements": {"summary": "This method failed its check, against 20 barriers for holes by photoemission on MoS₂ and WS₂ of one or more layers. A change of insulator was 1.31 eV off (root mean square), where 0.5 was allowed and predicting no change gives 1.28. The values were 1.0 eV off, and the worst, one each of TiO₂ and ZnO, 2.5 eV. Three changes of channel on silica were 0.95 eV off, against 0.57. Six conduction edges by internal photoemission were from 0.4 eV too low to 1.4 eV too high. These figures are from before hydrogen was tethered to the anions in the melt. The channel's gap, which the barrier for electrons subtracts, is unchecked, as are the density, the permittivity and the bonds.", "properties": {}}, "caveats": ["The barriers rest on the dipoles of the film's faces, which the potential and the assumed amount of hydrogen set, and the standard errors leave that out. The potential feels no long-range field, and nothing keeps a film unpolarised. So a stack's barriers are for the film's middle, between faces whose own can differ by 2 eV. An insulator that is grown on a sheet may meet it quite differently, and its screening of the sheet's gap isn't included.", "A stack has a gap if r²SCAN gives it over 0.3 eV at its one k-point. The others are averaged in, and the mean is unsound if they are the majority.", "By our own rule, a cell is partly crystallised if its cations' strongest Bragg peak is over half a perfect crystal's. Glassy ones have 0.15 to 0.4 of it, and some lie between.", "The hybrid's gaps of these glasses can miss those of real films by about 2 eV either way. Silica's is 9.9 eV against a measured 8.9 (Afanas'ev and Stesmans, 2000).", "The quick quench leaves defects in some films, such as molecules of water, or silicon with under four anions."], "this_stack": {"electron_barrier_ev": 0.527, "hole_barrier_ev": 3.484, "r2scan_gap_at_one_k_point_ev": 1.507}, "mean_of_all_stacks": {"electron_barrier_ev": 0.265, "hole_barrier_ev": 3.745, "percent_with_a_gap": 100.0}, "partly_crystallised": false, "strongest_bragg_peak_of_the_cations": 0.245, "closest_pair_across_without_hydrogen": {"atoms": "Te–O", "angstrom": 3.14}, "hydrogens_on_no_anion": 0, "oxygens_with_two_or_more_hydrogens": 0, "quench_ps": 15.3, "structure_from_learned_potential": {"lattice_angstrom": [[12.271, 0.0, 0.0], [-6.135, 10.627, 0.0], [0.0, 0.0, 26.753]], "sites_fractional": [["Mo", 0.1622, 0.6721, 0.0639], ["Te", 0.8294, 0.3398, 0.9979], ["Te", 0.8291, 0.3406, 0.1333], ["Mo", 0.3302, 0.0052, 0.0649], ["Te", 0.9953, 0.6724, 0.997], ["Te", 0.9972, 0.6734, 0.1319], ["Mo", 0.1626, 0.1753, 0.0644], ["Te", 0.8301, 0.8412, 0.9973], ["Te", 0.8298, 0.8386, 0.1324], ["Mo", 0.3296, 0.5066, 0.0642], ["Te", 0.9935, 0.1766, 0.9998], ["Te", 0.9965, 0.1743, 0.1326], ["Mo", 0.4988, 0.8396, 0.0639], ["Te", 0.1616, 0.5052, 0.9971], ["Te", 0.1644, 0.5078, 0.1319], ["Mo", 0.4948, 0.3392, 0.0648], ["Te", 0.1646, 0.006, 0.9985], ["Te", 0.161, 0.008, 0.1301], ["Mo", 0.6634, 0.6741, 0.0645], ["Te", 0.3285, 0.3392, 0.9968], ["Te", 0.329, 0.3406, 0.1319], ["Mo", 0.8289, 0.006, 0.066], ["Te", 0.4968, 0.6726, 0.9966], ["Te", 0.4966, 0.6728, 0.1316], ["Mo", 0.6639, 0.1726, 0.0657], ["Te", 0.3304, 0.8389, 0.9969], ["Te", 0.3313, 0.8365, 0.1302], ["Mo", 0.8299, 0.5065, 0.065], ["Te", 0.497, 0.1721, 0.9983], ["Te", 0.4955, 0.1725, 0.1321], ["Mo", 0.9951, 0.8386, 0.0644], ["Te", 0.6626, 0.5058, 0.9978], ["Te", 0.6623, 0.5065, 0.1315], ["Mo", 0.9956, 0.3424, 0.0661], ["Te", 0.6652, 0.0074, 0.9977], ["Te", 0.6622, 0.0048, 0.133], ["Ga", 0.9075, 0.48, 0.5862], ["O", 0.8388, 0.6443, 0.2702], ["Ga", 0.8276, 0.6012, 0.3405], ["O", 0.235, 0.1551, 0.6361], ["O", 0.4894, 0.6931, 0.3228], ["O", 0.0892, 0.3603, 0.7481], ["O", 0.8975, 0.7543, 0.6063], ["O", 0.192, 0.7503, 0.4101], ["Al", 0.3573, 0.851, 0.419], ["Ga", 0.5027, 0.5036, 0.4691], ["Ga", 0.2899, 0.0729, 0.5899], ["O", 0.3648, 0.0203, 0.6408], ["O", 0.2773, 0.0563, 0.7417], ["Al", 0.5399, 0.3829, 0.565], ["O", 0.2383, 0.1019, 0.2784], ["O", 0.8563, 0.0459, 0.853], ["Al", 0.8137, 0.7852, 0.2781], ["O", 0.3901, 0.3195, 0.7897], ["O", 0.8186, 0.3321, 0.7334], ["O", 0.3496, 0.3824, 0.4829], ["O", 0.9058, 0.5778, 0.536], ["Al", 0.0381, 0.8305, 0.643], ["Ga", 0.2225, 0.586, 0.4687], ["O", 0.7882, 0.0765, 0.4003], ["O", 0.1544, 0.8108, 0.3088], ["O", 0.2379, 0.0909, 0.5235], ["O", 0.4678, 0.2175, 0.5642], ["O", 0.1267, 0.9259, 0.594], ["O", 0.9601, 0.9728, 0.5347], ["O", 0.3322, 0.5611, 0.5707], ["O", 0.2642, 0.054, 0.8337], ["O", 0.8939, 0.0451, 0.7436], ["Al", 0.509, 0.1138, 0.5385], ["Ga", 0.3791, 0.1102, 0.3883], ["Al", 0.8026, 0.9427, 0.5417], ["Al", 0.7862, 0.9435, 0.4211], ["O", 0.0985, 0.8091, 0.5095], ["O", 0.2787, 0.8167, 0.7421], ["O", 0.3342, 0.7772, 0.6177], ["Al", 0.5172, 0.4015, 0.3607], ["O", 0.7436, 0.702, 0.3352], ["Al", 0.2764, 0.9487, 0.7869], ["Ga", 0.3767, 0.8408, 0.5533], ["O", 0.5139, 0.8281, 0.5385], ["O", 0.1185, 0.7535, 0.6617], ["O", 0.1713, 0.5805, 0.8087], ["O", 0.1964, 0.5149, 0.3346], ["Ga", 0.7753, 0.151, 0.342], ["O", 0.853, 0.8143, 0.7783], ["O", 0.7767, 0.7187, 0.6947], ["O", 0.4897, 0.4183, 0.6915], ["O", 0.1851, 0.6281, 0.2432], ["Ga", 0.5786, 0.8409, 0.2813], ["O", 0.7973, 0.4574, 0.4407], ["O", 0.4394, 0.8741, 0.2608], ["O", 0.8551, 0.2206, 0.4907], ["Ga", 0.6706, 0.3357, 0.4015], ["Ga", 0.8553, 0.4874, 0.7657], ["Al", 0.4553, 0.45, 0.7532], ["Al", 0.0509, 0.5955, 0.6794], ["O", 0.6162, 0.4681, 0.5062], ["Ga", 0.7416, 0.7501, 0.6305], ["Ga", 0.2613, 0.789, 0.2609], ["O", 0.7214, 0.491, 0.7278], ["O", 0.2178, 0.8965, 0.2246], ["Al", 0.2597, 0.1712, 0.7861], ["O", 0.0097, 0.1857, 0.6574], ["O", 0.0575, 0.3151, 0.8598], ["O", 0.0552, 0.5576, 0.4684], ["O", 0.2541, 0.7188, 0.5121], ["O", 0.8194, 0.3114, 0.5912], ["O", 0.9238, 0.9532, 0.4008], ["Ga", 0.1092, 0.1239, 0.5213], ["Ga", 0.7923, 0.3009, 0.6661], ["Ga", 0.7749, 0.9907, 0.7958], ["Ga", 0.0334, 0.196, 0.7292], ["Ga", 0.0184, 0.2977, 0.4704], ["O", 0.8206, 0.0721, 0.5764], ["Ga", 0.0617, 0.3502, 0.3451], ["O", 0.3585, 0.6757, 0.4267], ["O", 0.4955, 0.9564, 0.6944], ["O", 0.6198, 0.26, 0.6691], ["O", 0.5357, 0.527, 0.3998], ["O", 0.7023, 0.0917, 0.7829], ["O", 0.5212, 0.9296, 0.4431], ["Al", 0.0132, 0.1603, 0.8577], ["O", 0.612, 0.8558, 0.7723], ["Al", 0.6273, 0.4089, 0.6748], ["O", 0.5312, 0.6529, 0.496], ["Al", 0.0826, 0.659, 0.5203], ["Ga", 0.049, 0.4166, 0.8144], ["O", 0.1759, 0.5598, 0.6741], ["Al", 0.2265, 0.9619, 0.4862], ["Ga", 0.6814, 0.1003, 0.4451], ["Al", 0.1223, 0.0199, 0.862], ["O", 0.002, 0.3623, 0.4088], ["O", 0.4989, 0.2795, 0.4035], ["O", 0.1118, 0.2277, 0.3521], ["O", 0.4057, 0.3597, 0.3154], ["O", 0.7107, 0.7928, 0.5671], ["Ga", 0.6017, 0.6784, 0.3654], ["O", 0.5494, 0.6478, 0.6293], ["Ga", 0.9524, 0.481, 0.4158], ["O", 0.6803, 0.4459, 0.3492], ["Al", 0.4769, 0.9695, 0.3173], ["Ga", 0.3139, 0.8638, 0.6739], ["Al", 0.8431, 0.0756, 0.6425], ["Al", 0.2234, 0.4692, 0.7121], ["Ga", 0.1212, 0.9269, 0.2753], ["Ga", 0.5022, 0.6827, 0.785], ["O", 0.0694, 0.1778, 0.4628], ["O", 0.1109, 0.1272, 0.8185], ["O", 0.6312, 0.1671, 0.4956], ["O", 0.7496, 0.1337, 0.6659], ["O", 0.9117, 0.2694, 0.311], ["Al", 0.7502, 0.2508, 0.7897], ["O", 0.7032, 0.824, 0.2555], ["O", 0.1086, 0.9703, 0.4471], ["O", 0.882, 0.3873, 0.8188], ["O", 0.5899, 0.0778, 0.584], ["O", 0.6066, 0.2335, 0.8082], ["O", 0.8132, 0.9228, 0.6557], ["Ga", 0.0906, 0.0976, 0.4079], ["O", 0.6842, 0.2002, 0.3878], ["O", 0.0706, 0.0965, 0.9087], ["O", 0.6467, 0.8024, 0.41], ["Ga", 0.3373, 0.6546, 0.3564], ["Ga", 0.9585, 0.7763, 0.8189], ["O", 0.258, 0.4001, 0.6586], ["O", 0.0849, 0.575, 0.5774], ["O", 0.1546, 0.2628, 0.5639], ["O", 0.9636, 0.557, 0.3543], ["Ga", 0.9824, 0.8346, 0.547], ["Ga", 0.8812, 0.8936, 0.7151], ["O", 0.2429, 0.1314, 0.3786], ["Al", 0.1629, 0.2491, 0.6297], ["O", 0.1241, 0.8085, 0.8035], ["Ga", 0.7855, 0.562, 0.4918], ["Ga", 0.2336, 0.604, 0.6072], ["Al", 0.1916, 0.0742, 0.694], ["O", 0.8548, 0.7349, 0.4831], ["Al", 0.747, 0.6423, 0.7552], ["O", 0.0433, 0.9319, 0.6911], ["O", 0.3403, 0.9894, 0.4359], ["Al", 0.1529, 0.6931, 0.7773], ["Ga", 0.5452, 0.9642, 0.7592], ["O", 0.3728, 0.5394, 0.7419], ["O", 0.1786, 0.1898, 0.7279], ["O", 0.1664, 0.4307, 0.4976], ["O", 0.649, 0.4593, 0.6124], ["O", 0.6368, 0.0071, 0.3121], ["Al", 0.2847, 0.4095, 0.5365], ["O", 0.9574, 0.7447, 0.3779], ["O", 0.0038, 0.8696, 0.8743], ["Ga", 0.251, 0.2314, 0.325], ["Ga", 0.9567, 0.8334, 0.4319], ["O", 0.7373, 0.944, 0.4836], ["Ga", 0.5533, 0.0915, 0.6505], ["O", 0.4121, 0.4077, 0.5781], ["O", 0.9049, 0.4862, 0.6543], ["O", 0.8419, 0.6123, 0.8025], ["Ga", 0.7585, 0.1738, 0.5499], ["O", 0.388, 0.8333, 0.3543], ["Al", 0.0864, 0.7222, 0.364], ["O", 0.5888, 0.5947, 0.7757], ["O", 0.9682, 0.9027, 0.2696], ["Ga", 0.4336, 0.4799, 0.6404], ["O", 0.0174, 0.5945, 0.7419], ["O", 0.4392, 0.9921, 0.8012], ["O", 0.4259, 0.0743, 0.3283], ["O", 0.3589, 0.9748, 0.5329], ["Ga", 0.5568, 0.8084, 0.4699], ["Ga", 0.5258, 0.6919, 0.5647], ["O", 0.4194, 0.6842, 0.8389], ["H", 0.9009, 0.642, 0.2488], ["H", 0.1766, 0.5749, 0.272], ["H", 0.3183, 0.1057, 0.2874], ["H", 0.284, 0.9701, 0.2083], ["H", 0.9976, 0.0237, 0.9225], ["H", 0.5747, 0.2912, 0.8073], ["H", 0.4921, 0.0824, 0.8117], ["H", 0.3284, 0.6339, 0.8335]]}, "structure_after_r2scan": {"lattice_angstrom": [[12.271, 0.0, 0.0], [-6.135, 10.627, 0.0], [0.0, 0.0, 26.753]], "sites_fractional": [["Mo", 0.1151, 0.6174, 0.0708], ["Te", 0.7825, 0.286, 0.0043], ["Te", 0.7827, 0.2862, 0.1394], ["Mo", 0.2838, 0.9529, 0.0706], ["Te", 0.9483, 0.617, 0.0032], ["Te", 0.9503, 0.6197, 0.1383], ["Mo", 0.116, 0.1221, 0.0708], ["Te", 0.7817, 0.7853, 0.0034], ["Te", 0.7841, 0.7842, 0.1386], ["Mo", 0.2833, 0.4539, 0.0716], ["Te", 0.9453, 0.1198, 0.0057], ["Te", 0.9496, 0.1198, 0.1392], ["Mo", 0.4518, 0.7855, 0.0708], ["Te", 0.1159, 0.4516, 0.0037], ["Te", 0.1161, 0.453, 0.1392], ["Mo", 0.4492, 0.2865, 0.0717], ["Te", 0.1163, 0.9525, 0.0042], ["Te", 0.1133, 0.9529, 0.1358], ["Mo", 0.616, 0.6193, 0.0715], ["Te", 0.2844, 0.2885, 0.0041], ["Te", 0.2821, 0.2866, 0.1387], ["Mo", 0.7825, 0.9509, 0.0721], ["Te", 0.4498, 0.6186, 0.0035], ["Te", 0.4503, 0.62, 0.1391], ["Mo", 0.6173, 0.1189, 0.0718], ["Te", 0.2835, 0.785, 0.0036], ["Te", 0.2841, 0.7845, 0.1359], ["Mo", 0.7825, 0.4522, 0.0717], ["Te", 0.4512, 0.1204, 0.0041], ["Te", 0.4498, 0.1196, 0.1379], ["Mo", 0.9476, 0.7834, 0.0702], ["Te", 0.616, 0.4524, 0.0043], ["Te", 0.616, 0.453, 0.1389], ["Mo", 0.949, 0.2873, 0.0721], ["Te", 0.6177, 0.953, 0.004], ["Te", 0.6169, 0.9513, 0.139], ["Ga", 0.9125, 0.4899, 0.5851], ["O", 0.8484, 0.6525, 0.2707], ["Ga", 0.8375, 0.607, 0.3404], ["O", 0.2428, 0.1658, 0.6345], ["O", 0.4997, 0.7012, 0.3223], ["O", 0.0967, 0.3724, 0.7452], ["O", 0.9051, 0.7653, 0.605], ["O", 0.2051, 0.7478, 0.408], ["Al", 0.3686, 0.8622, 0.4175], ["Ga", 0.5092, 0.5113, 0.4676], ["Ga", 0.2983, 0.0836, 0.5886], ["O", 0.374, 0.0306, 0.6388], ["O", 0.2858, 0.0674, 0.7401], ["Al", 0.5485, 0.393, 0.5637], ["O", 0.2308, 0.1226, 0.2699], ["O", 0.8688, 0.0563, 0.8522], ["Al", 0.8277, 0.7945, 0.2801], ["O", 0.3981, 0.3304, 0.7882], ["O", 0.8251, 0.3413, 0.7325], ["O", 0.3558, 0.3902, 0.4812], ["O", 0.9122, 0.5888, 0.5351], ["Al", 0.0456, 0.8415, 0.6415], ["Ga", 0.2289, 0.5996, 0.4658], ["O", 0.7995, 0.0859, 0.3998], ["O", 0.1666, 0.8194, 0.3091], ["O", 0.2475, 0.1025, 0.5223], ["O", 0.4764, 0.2276, 0.5631], ["O", 0.1347, 0.9364, 0.5924], ["O", 0.9681, 0.9835, 0.5337], ["O", 0.3398, 0.5706, 0.5692], ["O", 0.2756, 0.0664, 0.8325], ["O", 0.9029, 0.0576, 0.7419], ["Al", 0.5175, 0.1244, 0.5368], ["Ga", 0.3838, 0.1155, 0.385], ["Al", 0.8105, 0.953, 0.5404], ["Al", 0.7939, 0.9511, 0.4203], ["O", 0.106, 0.819, 0.5078], ["O", 0.286, 0.8275, 0.7398], ["O", 0.3421, 0.7881, 0.6159], ["Al", 0.5245, 0.4085, 0.3596], ["O", 0.7572, 0.7103, 0.3373], ["Al", 0.2855, 0.9605, 0.7856], ["Ga", 0.385, 0.8513, 0.5515], ["O", 0.5193, 0.8345, 0.5361], ["O", 0.126, 0.7643, 0.6596], ["O", 0.1797, 0.5919, 0.8063], ["O", 0.2081, 0.5255, 0.338], ["Ga", 0.7869, 0.1604, 0.3416], ["O", 0.8602, 0.8261, 0.7773], ["O", 0.7864, 0.7292, 0.6935], ["O", 0.4974, 0.4282, 0.6896], ["O", 0.1993, 0.636, 0.246], ["Ga", 0.5901, 0.8503, 0.2804], ["O", 0.8025, 0.4663, 0.4399], ["O", 0.4541, 0.8815, 0.2607], ["O", 0.8629, 0.2276, 0.49], ["Ga", 0.6749, 0.3415, 0.4014], ["Ga", 0.8637, 0.4985, 0.7641], ["Al", 0.4632, 0.4601, 0.7513], ["Al", 0.0589, 0.6065, 0.6773], ["O", 0.6233, 0.4763, 0.5048], ["Ga", 0.7494, 0.7608, 0.6297], ["Ga", 0.2756, 0.799, 0.2602], ["O", 0.729, 0.5011, 0.7264], ["O", 0.2479, 0.9223, 0.2302], ["Al", 0.2683, 0.1811, 0.7849], ["O", 0.017, 0.1954, 0.6557], ["O", 0.0678, 0.3249, 0.8552], ["O", 0.0594, 0.5664, 0.4678], ["O", 0.2597, 0.728, 0.5114], ["O", 0.827, 0.3212, 0.5898], ["O", 0.9311, 0.9603, 0.3992], ["Ga", 0.1177, 0.1337, 0.5193], ["Ga", 0.8, 0.3111, 0.6654], ["Ga", 0.7865, 0.0028, 0.7953], ["Ga", 0.043, 0.2077, 0.7281], ["Ga", 0.0271, 0.3075, 0.4698], ["O", 0.8273, 0.0811, 0.5757], ["Ga", 0.0721, 0.3619, 0.346], ["O", 0.3754, 0.6883, 0.4277], ["O", 0.5046, 0.9665, 0.6931], ["O", 0.6273, 0.2697, 0.6675], ["O", 0.5425, 0.5344, 0.3985], ["O", 0.712, 0.1031, 0.7829], ["O", 0.5311, 0.9419, 0.4423], ["Al", 0.0258, 0.171, 0.8567], ["O", 0.6271, 0.869, 0.7683], ["Al", 0.6353, 0.4188, 0.6734], ["O", 0.5427, 0.6615, 0.495], ["Al", 0.0885, 0.6685, 0.5196], ["Ga", 0.0578, 0.4284, 0.812], ["O", 0.1845, 0.5717, 0.672], ["Al", 0.2347, 0.9724, 0.4852], ["Ga", 0.693, 0.1105, 0.4446], ["Al", 0.1339, 0.0323, 0.8618], ["O", 0.0072, 0.3699, 0.4088], ["O", 0.5027, 0.2848, 0.4025], ["O", 0.122, 0.2396, 0.3534], ["O", 0.412, 0.3657, 0.315], ["O", 0.7189, 0.8038, 0.5662], ["Ga", 0.6121, 0.6864, 0.3642], ["O", 0.5572, 0.6575, 0.6279], ["Ga", 0.9563, 0.4874, 0.4155], ["O", 0.6877, 0.4526, 0.349], ["Al", 0.4915, 0.9801, 0.3163], ["Ga", 0.323, 0.8746, 0.6723], ["Al", 0.8505, 0.0856, 0.6417], ["Al", 0.2315, 0.4808, 0.7098], ["Ga", 0.1388, 0.9414, 0.2761], ["Ga", 0.5135, 0.6962, 0.7801], ["O", 0.0777, 0.1877, 0.461], ["O", 0.1176, 0.1328, 0.8158], ["O", 0.6391, 0.1789, 0.4937], ["O", 0.7557, 0.1432, 0.6644], ["O", 0.9239, 0.2798, 0.3113], ["Al", 0.7592, 0.2625, 0.7897], ["O", 0.7168, 0.8328, 0.2585], ["O", 0.1163, 0.9826, 0.447], ["O", 0.8916, 0.4005, 0.8173], ["O", 0.5975, 0.0865, 0.582], ["O", 0.616, 0.2452, 0.8088], ["O", 0.82, 0.9329, 0.655], ["Ga", 0.0972, 0.106, 0.4057], ["O", 0.6976, 0.2118, 0.3875], ["O", 0.103, 0.1266, 0.9063], ["O", 0.6544, 0.8108, 0.4086], ["Ga", 0.3512, 0.6671, 0.3569], ["Ga", 0.9672, 0.7896, 0.8181], ["O", 0.2647, 0.4101, 0.6564], ["O", 0.0907, 0.5852, 0.5766], ["O", 0.1625, 0.2731, 0.5619], ["O", 0.9715, 0.5612, 0.3532], ["Ga", 0.9899, 0.8447, 0.5456], ["Ga", 0.8893, 0.9049, 0.7143], ["O", 0.2415, 0.1256, 0.3721], ["Al", 0.1698, 0.259, 0.6278], ["O", 0.1332, 0.8205, 0.8018], ["Ga", 0.7925, 0.573, 0.4905], ["Ga", 0.2413, 0.6151, 0.6048], ["Al", 0.2, 0.0855, 0.6927], ["O", 0.8623, 0.7456, 0.4817], ["Al", 0.7559, 0.6531, 0.7539], ["O", 0.0512, 0.9437, 0.6895], ["O", 0.3419, 0.9936, 0.4334], ["Al", 0.1608, 0.7048, 0.7753], ["Ga", 0.557, 0.9754, 0.7578], ["O", 0.382, 0.5501, 0.7386], ["O", 0.1883, 0.2022, 0.7262], ["O", 0.1755, 0.4434, 0.4953], ["O", 0.6586, 0.4691, 0.6108], ["O", 0.6509, 0.0172, 0.3118], ["Al", 0.2923, 0.4204, 0.5345], ["O", 0.9696, 0.7483, 0.3798], ["O", 0.0143, 0.8827, 0.8732], ["Ga", 0.256, 0.2391, 0.3227], ["Ga", 0.9664, 0.8432, 0.4306], ["O", 0.7444, 0.9526, 0.4824], ["Ga", 0.563, 0.1011, 0.649], ["O", 0.4211, 0.4186, 0.5763], ["O", 0.9121, 0.4956, 0.6532], ["O", 0.8524, 0.6254, 0.8004], ["Ga", 0.7661, 0.1832, 0.5491], ["O", 0.4016, 0.8442, 0.3536], ["Al", 0.0971, 0.7259, 0.3629], ["O", 0.597, 0.605, 0.7738], ["O", 0.9832, 0.9116, 0.276], ["Ga", 0.4402, 0.4898, 0.6387], ["O", 0.0256, 0.6056, 0.7399], ["O", 0.4487, 0.0026, 0.799], ["O", 0.4418, 0.0845, 0.3279], ["O", 0.3675, 0.9852, 0.5307], ["Ga", 0.5611, 0.814, 0.4673], ["Ga", 0.5352, 0.7018, 0.5631], ["O", 0.4278, 0.7116, 0.83], ["H", 0.9036, 0.6451, 0.247], ["H", 0.1886, 0.584, 0.2754], ["H", 0.3153, 0.1516, 0.2577], ["H", 0.3088, 0.9856, 0.2075], ["H", 0.0524, 0.0808, 0.9348], ["H", 0.5834, 0.3018, 0.8095], ["H", 0.5013, 0.0915, 0.811], ["H", 0.337, 0.6545, 0.8264]]}, "definitions": "The barrier for holes is the channel's valence edge less the insulator's, and that for electrons is the insulator's conduction edge less the channel's. By our own rule, the glass's valence edge passes over one filled level for every 20 anions, which in oxides usually puts it 0.2 to 0.7 eV under the highest, and with nitrogen can put it further. Its conduction edge passes over up to as many empty levels that are spread over fewer than ten atoms.", "run_times": ["r²SCAN and HSE06 on the channel in our DFT code, 2 runs (3 to 12 atoms): 17 to 235 s each on 16 vCPUs (AMD EPYC, Intel Xeon).", "melt, quench and vibrations of the glass with PET-MAD, 6 runs (125 atoms): 1,431 to 3,516 s each on 4 vCPUs (AMD EPYC, Intel Xeon).", "r²SCAN relaxation of the glass in our DFT code, 6 runs (125 atoms): 185 to 654 s each on 16 vCPUs (AMD EPYC, Intel Xeon).", "levels of the glass in our DFT code, once with HSE06 and twice with dielectric-dependent PBE0, 6 runs (125 atoms): 289 to 630 s each on 16 vCPUs (AMD EPYC, Intel Xeon).", "melt and quench of the film with PET-MAD, 16 runs (182 atoms): 1,512 to 4,133 s each on 4 vCPUs (AMD EPYC, Intel Xeon).", "relaxation of the sheet on the film with PET-MAD and D3, 16 runs (218 atoms): 268 to 1,009 s each on 4 vCPUs (AMD EPYC, Intel Xeon).", "r²SCAN+rVV10 relaxation of the stack in our DFT code, 16 runs (218 atoms): 98 to 189 s each on 16 vCPUs (AMD EPYC, Intel Xeon)."]}